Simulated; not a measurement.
{"formula": "Mn3FeRh12", "space_group": "P4/mmm", "property": "electric field gradients and quadrupole couplings", "method": {"name": "r²SCAN", "program": "dft", "known_error": "In our tests on 74 crystals, none a known magnet or with a U, 83 quadrupole couplings lay typically 10% from the measured ones, but small ones can be far off, and in four salts with nearly degenerate d orbitals Fe's Mössbauer splittings were mostly 1.6 to 3 times too large."}, "notes": ["The gradients are for atoms at rest. Vzz is the tensor's principal value of largest size. A coupling is the size of eQVzz/h, for the isotope's tabulated quadrupole moment Q (Stone, IAEA, INDC(NDS)-0833, 2021). A site's number counts its element's sites in the structure's order.", "The gradients are those of the magnetic state, whose order, uneven filling of the orbitals or slight distortion can give a site a gradient or an asymmetry that the structure's symmetry forbids. Where it makes a site's atoms differ, the largest is given. An NQR line leaves out the hyperfine field of that order, which would split it.", "The remaining notes are on the crystal's structure and ground state.", "r²SCAN puts the magnetic metals Cr, Fe and Co too low in energy beside many of their compounds, so one that has been made can seem unstable, most of all where that element is among its competing phases.", "r²SCAN can give a metal moments that are too large, or that the real one lacks, and can choose the wrong order."], "caution": "Some of these results are doubtful; see the notes after them.", "structure": {"cell": {"a": 3.788, "c": 15.225}, "sites": [["Mn", "1a", 0, 0, 0], ["Mn", "2g", 0, 0, 0.251], ["Fe", "1b", 0, 0, 0.5], ["Rh", "1c", 0.5, 0.5, 0], ["Rh", "1d", 0.5, 0.5, 0.5], ["Rh", "2h", 0.5, 0.5, 0.251], ["Rh", "4i", 0, 0.5, 0.1256], ["Rh", "4i", 0, 0.5, 0.3771]], "relaxed_in": "r²SCAN", "starting_structure": "a calculated one from the Alexandria database"}, "values": {"sites": {"Mn1": {"Vzz_1e21_V_per_m2": -0.91, "asymmetry": 0.0, "Vzz_axis": "along c", "isotope": "55Mn", "quadrupole_coupling_size_MHz": 7.25, "highest_NQR_line_MHz": 2.17}, "Mn2": {"Vzz_1e21_V_per_m2": -0.68, "asymmetry": 0.0, "Vzz_axis": "along c", "isotope": "55Mn", "quadrupole_coupling_size_MHz": 5.4, "highest_NQR_line_MHz": 1.62}, "Fe": {"Vzz_1e21_V_per_m2": -1.04, "asymmetry": 0.0}, "Rh1": {"Vzz_1e21_V_per_m2": -1.38, "asymmetry": 0.0}, "Rh2": {"Vzz_1e21_V_per_m2": null}, "Rh3": {"Vzz_1e21_V_per_m2": -1.18, "asymmetry": 0.0}, "Rh4": {"Vzz_1e21_V_per_m2": -0.46, "asymmetry": 0.91}, "Rh5": {"Vzz_1e21_V_per_m2": -0.76, "asymmetry": 0.61}}}, "ground_state": {"method": "r²SCAN", "program": "dft", "energy_above_hull_meV_per_atom": 18, "magnetic_order": "ferrimagnetic"}, "notes_on_the_results": {"notes": ["In 10²¹ V/m², Vzz comes out as −0.33 (asymmetry 0.00) at Rh2. That isn't given as a value, since it changes much with the k-points.", "At Mn1, a coarser mesh of k-points changes the gradient by 9%.", "At Mn2, a coarser mesh of k-points changes the gradient by 6%.", "By Löwdin's projections, Mn1's d orbitals hold 5.52 electrons, and dxy + dx²−y² − (dxz + dyz)/2 − dz² is −0.05, with z along the axis of Vzz; Mn2's d orbitals hold 5.51 electrons, and dxy + dx²−y² − (dxz + dyz)/2 − dz² is −0.04, with z along the axis of Vzz. These counts move charge from anions to cations, so they compare only between sites with like neighbours, and to about 0.03 electron. A positive imbalance makes Vzz more positive, but uneven p orbitals, which aren't counted, often outweigh it.", "At Fe, Rh1, Rh3, Rh4 and Rh5, a coarser mesh of k-points may change the gradient by up to a quarter, or by 0.04 × 10²¹ V/m² where it is small.", "Where the asymmetry is near 1, Vzz's sign and axis say little."]}, "run_times": {"this_property": ["r²SCAN single point with electric field gradients, 2 runs (16 atoms, spin-polarised): 96 s (392 k-points) and 2.1 min (864 k-points) on 16 vCPUs (Intel Xeon).", "r²SCAN single point (16 atoms, 972 k-points, spin-polarised): 61 s on 16 vCPUs (AMD EPYC).", "Together these used 75 vCPU-minutes."]}}